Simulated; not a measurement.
{"formula": "NaPdF6", "space_group": "R-3", "property": "band gap", "method": {"name": "HSE06, without phonons or spin–orbit coupling", "program": "dft", "known_error": "In our one test on a magnet of a 4d or 5d metal HSE06's gap was about 2 eV wider than the measured one, and in 44 magnetic insulators of 3d metals it missed by 0.7 eV on average."}, "notes": ["The least direct gap is taken within one spin.", "Coordinates of k are in the reciprocal axes of the conventional cell.", "The remaining notes are on the crystal's structure and ground state.", "Without a U, r²SCAN can turn an insulating oxide or halide with moments into a metal.", "r²SCAN can give a metal moments that are too large, or that the real one lacks, and can choose the wrong order."], "caution": "The crystal's structure or ground state is in some doubt; see the notes after the results.", "structure": {"cell": {"a": 5.112, "c": 14.414}, "sites": [["Na", "3a", 0, 0, 0], ["Pd", "3b", 0, 0, 0.5], ["F", "18f", 0.0201, 0.3087, 0.4245]], "relaxed_in": "r²SCAN", "starting_structure": "a calculated one from the Alexandria database"}, "values": {"band_gap_eV": 1.13, "gap_type": "indirect", "valence_top_at": "zone-boundary point k = (0.5, 0, 0.5)", "conduction_bottom_at": "Γ", "least_direct_gap_eV": 1.46, "least_direct_gap_at": "zone-boundary point k = (0.5, 0, 0.5)", "sizes_of_the_largest_moments_within_atomic_spheres_μB": {"Pd": 0.45}}, "ground_state": {"method": "r²SCAN", "program": "dft", "energy_above_hull_meV_per_atom": 0, "band_gap_eV": 0.0, "magnetic_order": "ferromagnetic"}, "notes_on_the_results": {"notes": ["Both edges belong to the minority spin.", "The structure was relaxed as a metal's, since r²SCAN leaves it no gap.", "The remaining notes are on the crystal's structure and ground state.", "The Pd ions lie on a symmetry axis and, by a rough count from the net moment, may have their d level partly filled. Uniform strains that split it led to no clearly lower state, but no run started from a Jahn–Teller distortion that alternates from ion to ion. So r²SCAN could have missed a gap that needs such a distortion, or an order of the orbitals or charges."]}, "run_times": {"this_property": ["HSE06 single point with band energies, 2 runs (8 atoms, 196 k-points, spin-polarised): 62 s (bands at 6 k-points) and 70 s (bands at 7 k-points) on 16 vCPUs (Intel Xeon)."]}}